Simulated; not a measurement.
{"formula": "TlNi(BO3)2", "space_group": "R-3", "property": "a calculation that gave no result", "of": {"calculation": "magnetocrystalline anisotropy", "settings": {"functional": "r2SCAN", "self-consistent": false}}, "method": {"name": "magnetocrystalline anisotropy, for the crystal as relaxed in r²SCAN+U (U = 2.4 eV on Ni)", "program": "dft"}, "notes": ["The remaining notes are on the crystal's structure and ground state.", "In our tests on oxides, the gap in r²SCAN with a U missed measured ones by 0.5 eV on average, and was about as often too wide as too narrow.", "r²SCAN+U can choose the wrong magnetic order, or give one to a crystal that really has none."], "caution": "The crystal's structure or ground state is in some doubt; see the notes after the results.", "structure": {"cell": {"a": 4.75, "c": 15.23}, "sites": [["Tl", "3a", 0, 0, 0], ["Ni", "3b", 0, 0, 0.5], ["B", "6c", 0, 0, 0.24], ["O", "18f", 0.0311, 0.3036, 0.2428]], "relaxed_in": "r²SCAN+U (U = 2.4 eV on Ni)", "starting_structure": "a calculated one from the Alexandria database"}, "ground_state": {"method": "r²SCAN+U", "program": "dft", "energy_above_hull_meV_per_atom": 48, "magnetic_order": "ferromagnetic", "kind_of_order_is_decided_in_this_method": false}, "notes_on_the_results": {"notes": ["The anisotropy is not settled, since second variation couldn't be solved, and self-consistent runs alone aren't made for an order of so low a symmetry. The finest k-mesh has 180 points, with a smearing of 0.05 eV.", "The remaining notes are on the crystal's structure and ground state.", "The magnetic order is undecided, since the lowest states are too close to rank with confidence.", "A distortion to a lower symmetry strains the crystal by up to 2.9% and shifts atoms by up to 0.08 Å, which is averaged out in the structure that is given."]}, "run_times": {"this_calculation": ["r²SCAN single point with force-theorem magnetic anisotropy, stopped by an error (10 atoms, 180 k-points, spin-polarised): 38 s on 16 vCPUs (Intel Xeon).", "r²SCAN single point (10 atoms, 180 k-points, spin-polarised): 21 s on 16 vCPUs (Intel Xeon).", "pymatgen, Ewald sums of magnetic dipoles: 1 s on 4 vCPUs (AMD EPYC).", "Together these used 16 vCPU-minutes."]}}